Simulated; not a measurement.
{"series": "adsorption of a growth species, as the crystal changes (reaction: InCH₃(g) → InCH₃*; face: (001)-β2(2×4); cover: none)", "what_changes": "the crystal", "about": "These values are gathered from the members' own records, and the series may have further members that aren't given here. A pair of members is compared in the methods that have both. The methods disagree on it if two put it in opposite orders, each by more than any stated margin, and it's otherwise too close to tell if one is within that margin. Signs are counted likewise. A percentage is null where the mean size is within the margin. Agreement between methods doesn't show that they're right.", "quantities": [{"quantity": "the adsorption energy, in eV", "methods_and_checks": ["Plane-wave PAW DFT on slabs in the DFT code, with no zero-point terms. A learned potential proposed the structures, r²SCAN+rVV10 converged them, and any other method is a single point on those. This sort of step hasn't been checked against measurements. Where 17 of our saddles' energies from the gas were set against experiments, mostly for small molecules on silicon and metals, r²SCAN+rVV10 was off by 0.38 eV on average (70% of their mean size), and too low in 16. On the same structures the error was 0.30 eV (55%) in rev-vdW-DF2, 0.28 eV (51%) in RPBE. RPBE has no dispersion term, so can put a state that dispersion binds, as it does a large adsorbed molecule, far too high. The methods' agreement is therefore also counted without it."], "members": [{"member": "GaAs", "note": "Its own record lists a doubt. It opens a bond of the surface's as it binds.", "r²SCAN+rVV10": -2.4, "HSE06-D3(BJ)": -2.54, "rev-vdW-DF2": -1.87, "RPBE": -1.11, "ωB97M-V": -2.43}, {"member": "InAs", "note": "Its own record lists a doubt. It opens a bond of the surface's as it binds.", "r²SCAN+rVV10": -2.49, "HSE06-D3(BJ)": -2.63, "rev-vdW-DF2": -1.91, "RPBE": -1.2}], "agreement": {"margin": 0.03, "all methods but RPBE": {"on_each_member's_sign": {"agree": 2, "disagree": 0}, "on_each_pair's_order": {"agree": 1, "disagree": 0}}, "all methods": {"on_each_member's_sign": {"agree": 2, "disagree": 0}, "on_each_pair's_order": {"agree": 1, "disagree": 0}}, "HSE06-D3(BJ) against r²SCAN+rVV10": {"on_each_member's_sign": {"agree": 2, "disagree": 0}, "on_each_pair's_order": {"agree": 1, "disagree": 0}, "mean_difference": -0.14, "mean_absolute_difference_as_percent_of_the_mean_size": 5.7, "mean_absolute_difference_in_changes_between_members_as_percent_of_their_mean_size": 0.0}, "rev-vdW-DF2 against r²SCAN+rVV10": {"on_each_member's_sign": {"agree": 2, "disagree": 0}, "on_each_pair's_order": {"agree": 1, "disagree": 0}, "mean_difference": 0.555, "mean_absolute_difference_as_percent_of_the_mean_size": 22.7, "mean_absolute_difference_in_changes_between_members_as_percent_of_their_mean_size": 55.6}, "RPBE against r²SCAN+rVV10": {"on_each_member's_sign": {"agree": 2, "disagree": 0}, "on_each_pair's_order": {"agree": 1, "disagree": 0}, "mean_difference": 1.29, "mean_absolute_difference_as_percent_of_the_mean_size": 52.8, "mean_absolute_difference_in_changes_between_members_as_percent_of_their_mean_size": 0.0}}}]}